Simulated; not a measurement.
{"formula": "Sr2CoGaO5", "space_group": "Cmc2_1", "property": "magnetic ordering temperature, exchange couplings and magnons", "method": {"name": "r²SCAN+U (U = 2.3 eV on Co) fit to collinear orders' energies, with a classical Monte Carlo", "program": "The DFT code and UppASD 6.0.2", "known_error": "On oxides and fluorides with a U it was mostly too low, and came within a quarter of the measured ordering temperature for 7 of 9 in our first test but only 1 of 11 in a second, where it gave 0.1 to 2 times the measured one, and it was far too high for a ferromagnetic iodide."}, "notes": ["The couplings are from the energies of collinear orders, with the relaxed crystal held. 10 runs were made, in cells of up to 36 atoms. The k-meshes have 24 to 81 points.", "The magnons are from linear spin-wave theory without anisotropy.", "The Curie–Weiss temperature is much rougher than an ordering temperature, and can have the wrong sign where couplings compete.", "A coupling's neighbours are the number of such pairs that an atom of its first site has, on average.", "With the same couplings, quantum spins S would have mean-field and Curie–Weiss temperatures (S + 1)/S times as large as these classical ones.", "With a U the couplings and magnons may still be too strong. Classical spins order too low, which can hide that in the temperature.", "The remaining notes are on the crystal's structure and ground state.", "In our tests on oxides, the gap in r²SCAN with a U missed measured ones by 0.5 eV on average, and was about as often too wide as too narrow.", "r²SCAN+U can choose the wrong magnetic order, or give one to a crystal that really has none."], "caution": "Some of these results are doubtful; see the notes after them.", "structure": {"cell": {"a": 3.242, "b": 14.192, "c": 10.171}, "sites": [["Sr", "4a", 0, 0.1127, 0], ["Sr", "4a", 0, 0.1339, 0.3873], ["Co", "4a", 0, 0.2238, 0.6678], ["Ga", "4a", 0, 0.4414, 0.2322], ["O", "4a", 0, 0.0504, 0.6422], ["O", "4a", 0, 0.2875, 0.0441], ["O", "4a", 0, 0.3153, 0.298], ["O", "4a", 0, 0.349, 0.6859], ["O", "4a", 0, 0.5001, 0.3916]], "relaxed_in": "r²SCAN+U (U = 2.3 eV on Co)", "starting_structure": "a calculated one from the Alexandria database"}, "values": {"neel_temperature_K": 43, "mean_field_temperature_K": 93, "curie_weiss_temperature_K": 64, "model_keeps_the_order": true, "magnon_bandwidth_meV": 22, "fastest_magnon_speed_km_per_s": 2.2, "slowest_magnon_speed_km_per_s": 1.1, "mean_spins_with_what_they_induce_μB": {"Co": 4.0}, "chief_couplings": [{"pair": "Co–Co", "distance_Å": 3.24, "neighbours": 2, "spins": "parallel", "J_meV": 10.1}, {"pair": "Co–Co", "distance_Å": 5.39, "neighbours": 4, "spins": "opposed", "J_meV": -0.7}, {"pair": "Co–Co", "distance_Å": 7.28, "neighbours": 4, "spins": "opposed", "J_meV": -0.26}]}, "ground_state": {"method": "r²SCAN+U", "program": "dft", "energy_above_hull_meV_per_atom": 70, "magnetic_order": "antiferromagnetic"}, "notes_on_the_results": {"notes": ["They are fitted to E = −Σ J e·e over pairs of unit vectors, so a positive J favours parallel spins. There are 3 couplings, out to 7.3 Å, which take in those of longer bonds. The fit has no separate term for 2 bonds within that reach, the shortest at 6.48 Å, so their couplings are either missing or taken in by others. The model lacks a coupling between spins two steps apart along a row of neighbours, at 6.5 Å, which no order in a merely doubled cell can show. The fit misses the energies by 0.06 meV per spin, where those energies span 22 meV per spin.", "All of one atom's couplings add up to: Co +24.0 meV. In such a sum each counts as positive where it favours this order. In the model, parallel spins lie 3.7 meV per spin above this order, with the structure held.", "In the model this order is stable against every small turn, so no spiral, canting or other order lies lower. But the coupling that the model lacks, two steps along a row, can turn such an order into a spiral, and usually lowers the ordering temperature. So a spiral isn't ruled out for the crystal.", "In one direction its order has next to no stiffness, since its layers or chains are hardly coupled or since couplings cancel, and a lone layer or chain of such spins never quite orders. So the Monte Carlo's figure is only an estimate: the temperature at which the order spreads across the finite sample that was simulated, or across one of its layers. Whether and where the real crystal orders would depend on its anisotropy and on quantum fluctuations, which are left out."]}, "run_times": {"this_property": ["r²SCAN+U single point, 9 runs (spin-polarised): from 16 s (18 atoms, 81 k-points) to 33 s (36 atoms, 24 k-points) on 16 vCPUs (AMD EPYC), summing to 3.3 min.", "r²SCAN+U single point (18 atoms, 81 k-points, spin-polarised): 40 s on 4 vCPUs (AMD EPYC).", "UppASD, classical Heisenberg Monte Carlo temperature scan with the model's ground state and spin waves (4 spins and 20 couplings per cell, supercells of some thousands of spins): 24 s on 16 vCPUs (AMD EPYC).", "Together these used 62 vCPU-minutes."]}}